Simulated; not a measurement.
{"formula": "Sr2MnAlO6", "space_group": "Fm-3m", "property": "plasma frequency and Fermi velocity", "method": {"name": "r²SCAN+U (U = 1.7 eV on Mn)", "program": "The DFT code and BoltzTraP2 26.3.1", "known_error": "In our tests on 28 metals, its plasma frequencies missed the measured ones by 13% in the median and were mostly too high, most of all in the magnets Fe and FeSn, at 1.7 and 2.6 times the measured."}, "notes": ["BoltzTraP2 interpolated the bands from 413 irreducible k-points. The sums over the Fermi surface are at 300 K, without spin–orbit coupling. The plasma frequency is Drude's, unscreened. All electrons are taken to have one mean free path λ, which isn't calculated. Correlations that make electrons heavier are left out.", "These figures depend on the U, and this method can leave a real Mott insulator metallic.", "These are the figures of the magnetic order that is given, and can change much with that order.", "The remaining notes are on the crystal's structure and ground state.", "r²SCAN+U can choose the wrong magnetic order, or give one to a crystal that really has none."], "caution": "The crystal's structure or ground state is in some doubt; see the notes after the results.", "structure": {"cell": {"a": 7.601}, "sites": [["Sr", "8c", 0.25, 0.25, 0.25], ["Mn", "4a", 0, 0, 0], ["Al", "4b", 0.5, 0.5, 0.5], ["O", "24e", 0.2496, 0, 0]], "relaxed_in": "r²SCAN+U (U = 1.7 eV on Mn)", "starting_structure": "a calculated one from the Alexandria database"}, "values": {"plasma_frequency_eV": 2.38, "rms_fermi_velocity_1e5_m_per_s": 3.27, "resistivity_times_mean_free_path_1e-16_ohm_m2": 29.1, "spin_polarisation_of_current_percent": -100}, "ground_state": {"method": "r²SCAN+U", "program": "dft", "energy_above_hull_meV_per_atom": 43, "magnetic_order": "ferromagnetic"}, "notes_on_the_results": {"notes": ["The mean plasma frequency is 0.05 eV for the majority spin and 2.38 eV for the minority spin, which add in squares. In these sums the two spins have 0.00 and 0.22 states per eV and atom. With one relaxation time, the current's spin polarisation is 100%, in favour of the minority spin.", "The remaining notes are on the crystal's structure and ground state.", "The Mn ions lie on a symmetry axis and, by a rough count from the net moment, may have their d level partly filled. Uniform strains that split it led to no clearly lower state, but no run started from a Jahn–Teller distortion that alternates from ion to ion. So r²SCAN+U could have missed a gap that needs such a distortion, or an order of the orbitals or charges.", "The crystal comes out as a metal with its U, which suits insulators: a U favours moments, and an order of charges or orbitals that would open a gap can be missed."]}, "run_times": {"this_property": ["r²SCAN+U single point with band energies (10 atoms, 1,024 k-points, bands at 35 k-points, spin-polarised): 18 s on 4 vCPUs (AMD EPYC).", "r²SCAN+U single point with band energies, 6 runs (10 atoms, 1,024 k-points, spin-polarised): from 11 s (bands at 72 k-points) to 24 s (bands at 413 k-points) on 16 vCPUs (AMD EPYC), summing to 1.7 min.", "BoltzTraP2, band interpolation and Boltzmann transport, 4 runs (10 atoms, 12 bands): from 5 s (35 irreducible k-points) to 8 s (413 irreducible k-points) on 4 vCPUs (Intel Xeon), summing to 25 s.", "Together these used 31 vCPU-minutes."]}}